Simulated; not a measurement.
{"formula": "Zr2VS4", "space_group": "C2/m", "property": "band gap", "method": {"name": "HSE06, without phonons or spin–orbit coupling", "program": "dft", "known_error": "In our tests HSE06 left no gap in two magnets that are measured to have one of about 1 eV or more."}, "notes": ["The calculation keeps the crystal's symmetry, so it could miss a gap that needs orbitals or charges to order, or atoms to pair.", "The remaining notes are on the crystal's structure and ground state.", "Without a U, r²SCAN can turn an insulating sulfide or selenide with moments into a metal, as r²SCAN did GaV₄S₈ in our tests, though most such metals had no gap in HSE06 either.", "r²SCAN can give a metal moments that are too large, or that the real one lacks, and can choose the wrong order."], "structure": {"cell": {"a": 13.625, "b": 3.533, "c": 6.251, "beta": 117.4}, "sites": [["Zr", "4i", 0.2578, 0, 0.2466], ["V", "2a", 0, 0, 0], ["S", "4i", 0.1166, 0, 0.7948], ["S", "4i", 0.3781, 0, 0.7179]], "relaxed_in": "r²SCAN", "starting_structure": "a calculated one from the Alexandria database"}, "values": {"band_gap_eV": 0.0}, "ground_state": {"method": "r²SCAN", "program": "dft", "energy_above_hull_meV_per_atom": 27, "band_gap_eV": 0.0, "magnetic_order": "antiferromagnetic"}, "run_times": {"this_property": ["HSE06 single point with band energies, 2 runs (28 atoms, 24 k-points, bands at 11 k-points, spin-polarised): 88 to 92 s each on 32 vCPUs (AMD EPYC).", "PBEsol+U single point, 2 runs (28 atoms, 6 k-points, spin-polarised): 14 to 16 s each on 4 vCPUs (AMD EPYC).", "PBEsol+U search for the lowest filling of the orbitals (28 atoms, 6 k-points, spin-polarised, light settings): 56 s on 4 vCPUs (AMD EPYC).", "Together these used 1.7 vCPU-hours."]}}